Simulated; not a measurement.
{"formula": "Br", "space_group": "Cmce", "property": "orbital make-up of the electronic states", "method": {"name": "r²SCAN+rVV10, with Löwdin's projections of the states", "program": "our DFT code", "known_error": "In our tests on 61 crystals, our DFT code and VASP agreed within 0.05 eV on a centre and 1 point on a share nine times in ten, but another choice of orbitals often changes a share by 10 to 60% of itself, and typically moves a centre by 0.1 eV, or by 0.3 for an early metal's d and 0.7 for a metal's p."}, "notes": ["Our DFT code projects the states on free atoms' orbitals, made orthogonal by Löwdin's method, and our own script averages over energy, so counts and shares are approximate.", "A shell's centre is the mean energy of the middle 80% of its filled states, over all its element's atoms, and its marks are the means around their 10% and 90% points. Its count includes its share of the bonds, so a formally empty shell has one too.", "Energies are from the valence-band top, and states are counted down to −17 eV. A shell may have gaps between its marks, so its centre is a mean and needn't be a level. Weight in a distant band can pull a mark far out, and the centre too.", "The shares of the highest filled and the lowest empty state are means over any states that are degenerate with them. Those within 0.3 eV can differ, since a flatter band nearby can outweigh that state.", "The rest of the states lies in shells that aren't named, such as most elements' outer s, or in no orbital, as between the atoms.", "These states are calculated without spin–orbit coupling, which would split Br 4p."], "caution": "The crystal's structure or ground state is in some doubt; see the notes after the results.", "structure": {"cell": {"a": 6.752, "b": 4.168, "c": 8.669}, "sites": [["Br", "8f", 0, 0.1454, 0.1167]], "relaxed_in": "r²SCAN+rVV10", "starting_structure": "a measured one from the Crystallography Open Database"}, "values": {"filled_shells": {"Br 4p": {"electrons_per_atom": 5.0, "centre_eV": -2.31, "lower_mark_eV": -5.0, "upper_mark_eV": -0.4}}, "shares_within_0.3_eV_of_the_valence_band_top_percent": {"Br 4p": 99, "the rest": 1}, "shares_within_0.3_eV_of_the_conduction_band_bottom_percent": {"Br 4p": 93, "the rest": 7}, "shares_of_the_highest_filled_state_percent": {"Br 4p": 100}, "shares_of_the_lowest_empty_state_percent": {"Br 4p": 94, "the rest": 6}}, "ground_state": {"method": "r²SCAN+rVV10", "program": "our DFT code", "energy_above_hull_meV_per_atom": 0, "magnetic_order": "none"}, "notes_on_the_results": {"notes": ["The remaining notes are on the crystal's structure and ground state.", "Its volume ends 5% smaller and its cell's b ends 7% shorter than in the measured structure from which it began. The calculation leaves out thermal and zero-point expansion.", "Learned potentials relaxed some other structures of this formula and put them higher, and DFT didn't calculate them, so one may still be lower.", "In our tests on crystals of molecules, so narrow a gap in r²SCAN+rVV10 was typically 25 to 40% narrower than HSE06's, which may itself be too narrow."]}, "run_times": {"this_property": ["Our DFT code, r²SCAN+rVV10 single point with density of states (4 atoms, 147 k-points, 1,792-point k-mesh for the density of states): 10 s on 16 vCPUs (AMD EPYC)."]}}